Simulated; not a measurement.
{"formula": "SrCa2LaS4", "space_group": "P2/m", "property": "electric field gradients and quadrupole couplings", "method": {"name": "r²SCAN", "program": "dft", "known_error": "In our tests on 74 crystals, 83 quadrupole couplings of various elements lay typically 10% from the measured ones, and within 25% four times in five, though small ones can be far off."}, "notes": ["The gradients are for atoms at rest. Vzz is the tensor's principal value of largest size. A coupling is the size of eQVzz/h, for the isotope's tabulated quadrupole moment Q (Stone, IAEA, INDC(NDS)-0833, 2021). A site's number counts its element's sites in the structure's order."], "caution": "Some of these results are doubtful; see the notes after them.", "values": {"sites": {"Sr": {"Vzz_1e21_V_per_m2": -0.81, "asymmetry": 0.02, "isotope": "87Sr", "quadrupole_coupling_size_MHz": 5.96, "highest_NQR_line_MHz": 0.994}, "Ca1": {"Vzz_1e21_V_per_m2": 0.36, "asymmetry": 0.01, "isotope": "43Ca", "quadrupole_coupling_size_MHz": 0.354, "highest_NQR_line_MHz": 0.076}, "Ca2": {"Vzz_1e21_V_per_m2": 0.29, "asymmetry": 0.79, "isotope": "43Ca", "quadrupole_coupling_size_MHz": 0.285, "highest_NQR_line_MHz": 0.057}, "La": {"Vzz_1e21_V_per_m2": -1.76, "asymmetry": 0.27, "Vzz_axis": "at 51° to its shortest bond (to S)", "isotope": "139La", "quadrupole_coupling_size_MHz": 8.79, "highest_NQR_line_MHz": 1.87}, "S1": {"Vzz_1e21_V_per_m2": 0.14, "asymmetry": 0.94, "isotope": "33S", "quadrupole_coupling_size_MHz": 0.241, "highest_NQR_line_MHz": 0.137}, "S2": {"Vzz_1e21_V_per_m2": 0.31, "asymmetry": 0.11, "isotope": "33S", "quadrupole_coupling_size_MHz": 0.527, "highest_NQR_line_MHz": 0.264}}}, "structure": {"cell": {"a": 7.129, "b": 4.109, "c": 7.151, "beta": 109.46}, "sites": [["Sr", "1a", 0, 0, 0], ["Ca", "1e", 0.5, 0.5, 0], ["Ca", "1g", 0.5, 0, 0.5], ["La", "1f", 0, 0.5, 0.5], ["S", "2m", 0.2608, 0, 0.7515], ["S", "2n", 0.2613, 0.5, 0.2576]], "relaxed_in": "r²SCAN", "starting_structure": "a calculated one from the Alexandria database"}, "ground_state": {"method": "r²SCAN", "program": "dft", "energy_above_hull_meV_per_atom": 52, "magnetic_order": "none"}, "notes_on_the_results": {"notes": ["At Sr, Ca1, Ca2, S1 and S2, a coarser mesh of k-points may change the gradient by up to a quarter, or by 0.04 × 10²¹ V/m² where it is small.", "Where the asymmetry is near 1, Vzz's sign and axis say little."]}, "run_times": {"this_property": ["r²SCAN single point with electric field gradients, 2 runs (8 atoms): 16 s (960 k-points) and 23 s (1,920 k-points) on 16 vCPUs (AMD EPYC)."]}}